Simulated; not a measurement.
{"formula": "CsXeF7", "space_group": "P2_13", "property": "dielectric response", "method": {"name": "r²SCAN perturbation theory, at 0 K", "program": "dft", "known_error": "In our tests against measurements, in r²SCAN, electronic permittivities of main-group and closed-shell compounds were typically 4% too high (65 crystals), and static ones under 20 were 4% off (85, mostly measured at room temperature)."}, "notes": ["The indices and the reflectance, at normal incidence, hold well below the gap and above the vibrations, and the polarisability is by Clausius and Mossotti's relation.", "Tensors have x along a and y in the plane of a and b, and a Born tensor is that of the atom at its site's listed position, with a row for each direction of the field. An element's sites are numbered in the structure's order.", "The listed frequencies are harmonic, at Γ and transverse, with each degenerate set given once. Stability away from Γ wasn't calculated.", "The static permittivity is for a cell that keeps its shape, so it leaves out any part from a piezoelectric strain.", "The values leave out spin–orbit coupling.", "The remaining notes are on the crystal's structure and ground state.", "The gap of a halide in r²SCAN is typically 25 to 35% too narrow, by our tests.", "With spin–orbit coupling a gap in r²SCAN is usually too narrow, so it needn't be nearer the real one than the gap without."], "caution": "The crystal's structure or ground state is in some doubt; see the notes after the results.", "structure": {"cell": {"a": 8.523}, "sites": [["Cs", "4a", 0.1008, 0.1008, 0.1008], ["Xe", "4a", 0.4024, 0.4024, 0.4024], ["F", "4a", 0.5432, 0.5432, 0.5432], ["F", "12b", 0.0868, 0.8208, 0.8464], ["F", "12b", 0.1082, 0.6986, 0.113]], "relaxed_in": "r²SCAN", "starting_structure": "a calculated one from the Materials Project"}, "values": {"static_permittivity": 6.57, "electronic_permittivity": 2.43, "ionic_permittivity": 4.13, "refractive_index": 1.56, "principal_refractive_indices": [1.56, 1.56, 1.56], "birefringence": 0.0, "reflectance_below_the_gap": 0.048, "electronic_polarisability_Å3_per_formula_unit": 12.0, "static_permittivity_tensor": [[6.57, 0, 0], [0, 6.57, 0], [0, 0, 6.57]], "electronic_permittivity_tensor": [[2.43, 0, 0], [0, 2.43, 0], [0, 0, 2.43]], "born_charges_e": [{"site": "Cs", "mean": 1.42, "tensor": [[1.42, 0.07, 0.07], [0.07, 1.42, 0.07], [0.07, 0.07, 1.42]]}, {"site": "Xe", "mean": 5.25, "tensor": [[5.25, 0.09, 0.29], [0.29, 5.25, 0.09], [0.09, 0.29, 5.25]]}, {"site": "F1", "mean": -1.04, "tensor": [[-1.04, -0.54, -0.54], [-0.54, -1.04, -0.54], [-0.54, -0.54, -1.04]]}, {"site": "F2", "mean": -0.94, "tensor": [[-0.37, 0.1, -0.02], [0.02, -1.94, 0.37], [-0.02, 0.4, -0.51]]}, {"site": "F3", "mean": -0.94, "tensor": [[-0.39, -0.02, 0.05], [-0.05, -0.72, -0.6], [0.02, -0.65, -1.7]]}], "infrared_active_frequencies_cm-1": [40, 43, 45, 56, 61, 68, 75, 85, 103, 110, 206, 214, 240, 264, 267, 272, 297, 329, 333, 390, 438, 464, 475, 503, 516, 547], "permittivity_that_each_adds": [0.0, 0.08, 0.83, 0.33, 1.25, 0.37, 0.01, 0.1, 0.0, 0.01, 0.0, 0.03, 0.0, 0.01, 0.0, 0.0, 0.01, 0.0, 0.0, 0.21, 0.08, 0.0, 0.78, 0.01, 0.01, 0.01], "other_optical_frequencies_cm-1": [36, 42, 48, 56, 66, 82, 88, 217, 244, 267, 268, 302, 329, 384, 438, 477, 485, 544], "highest_polar_longitudinal_frequency_cm-1": 568}, "ground_state": {"method": "r²SCAN", "program": "dft", "energy_above_hull_meV_per_atom": 0, "magnetic_order": "none"}, "notes_on_the_results": {"notes": ["Of the 4.13 that the ions add to the mean permittivity, 1.25 comes from the vibration at 61 cm⁻¹ (kinetic energy 47% F, 38% Cs and 15% Xe), 0.83 from that at 45 cm⁻¹ (52% F, 32% Xe and 15% Cs) and 0.78 from that at 475 cm⁻¹ (75% F and 25% Xe). The polar vibrations' mean frequency, weighted by what each adds and taken over inverse squares, is 65 cm⁻¹.", "The lowest optical vibration's kinetic energy is 44% Xe, 42% F and 14% Cs, and the highest one's 95% F.", "The remaining notes are on the crystal's structure and ground state.", "The ground state's band edges weren't searched for again with spin–orbit coupling, so its gap with that may be too wide."]}, "run_times": {"this_property": ["r²SCAN DFPT Γ-point phonons, permittivity and Born charges with their ground state (36 atoms, 3×3×3 k-mesh, further k-points of its own for the field's response): 4.2 min on 16 vCPUs (Intel Xeon)."]}}